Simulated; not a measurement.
{"formula": "Ca2Bi", "space_group": "P4/nmm", "property": "orbital make-up of the electronic states", "method": {"name": "r²SCAN+rVV10, with Löwdin's projections of the states", "program": "our DFT code", "known_error": "In our tests on 61 crystals, our DFT code and VASP agreed within 0.05 eV on a centre and 1 point on a share nine times in ten, but another choice of orbitals often changes a share by 10 to 60% of itself, and typically moves a centre by 0.1 eV, or by 0.3 for an early metal's d and 0.7 for a metal's p."}, "notes": ["Our DFT code projects the states on free atoms' orbitals, made orthogonal by Löwdin's method, and our own script averages over energy, so counts and shares are approximate.", "A shell's centre is the mean energy of the middle 80% of its filled states, over all its element's atoms, and its marks are the means around their 10% and 90% points. Its count includes its share of the bonds, so a formally empty shell has one too.", "Energies are from the Fermi level, and states are counted down to −17 eV. A shell may have gaps between its marks, so its centre is a mean and needn't be a level. Weight in a distant band can pull a mark far out, and the centre too.", "Densities of states are of both spins, and are converged to about 5%, except beside narrow peaks and in dips. Those at the Fermi level are averaged over about 0.1 eV, so beside a steep edge they take in its tail.", "The rest of the states lies in shells that aren't named, such as most elements' outer s, or in no orbital, as between the atoms. Most metals' empty p shells aren't projected on, so their neighbours' counts and shares take in part of that weight.", "The empty d shell of Ca is projected on for the shares, and not for the counts.", "The d shell of Ca is wide enough to take in part of the neighbours' states, so its weight at the Fermi level can be too high.", "These states are calculated without spin–orbit coupling, which would split Bi 6p."], "caution": "The crystal's structure or ground state is in some doubt; see the notes after the results.", "values": {"filled_shells": {"Bi 6s": {"electrons_per_atom": 1.8, "centre_eV": -11.2, "lower_mark_eV": -11.4, "upper_mark_eV": -10.2}, "Bi 6p": {"electrons_per_atom": 4.9, "centre_eV": -2.7, "lower_mark_eV": -3.9, "upper_mark_eV": -1.7}}, "states_at_the_fermi_level_per_eV_per_atom": 0.11, "mean_states_per_eV_per_atom_in_ranges_from_the_fermi_level": {"−1.5 to 0 eV": 0.22, "−0.3 to 0 eV": 0.099, "0 to 0.3 eV": 0.22, "0 to 1.5 eV": 0.84}, "shares_at_the_fermi_level_percent": {"Ca 3d": 60, "Bi 6p": 15, "Bi 6s": 2, "the rest": 23}, "states_at_the_fermi_level_per_eV_per_atom_of_its_element": {"Ca 3d": 0.1, "Bi 6s": 0.008, "Bi 6p": 0.049}}, "structure": {"origin_choice": 2, "cell": {"a": 4.751, "c": 8.591}, "sites": [["Ca", "2a", 0.75, 0.25, 0], ["Ca", "2c", 0.25, 0.25, 0.352], ["Bi", "2c", 0.25, 0.25, 0.7284]], "relaxed_in": "r²SCAN+rVV10", "starting_structure": "a calculated one from the Alexandria database"}, "ground_state": {"method": "r²SCAN+rVV10", "program": "our DFT code", "energy_above_hull_meV_per_atom": 56, "magnetic_order": "ferromagnetic", "kind_of_order_is_decided_in_this_method": false}, "notes_on_the_results": {"notes": ["Within 1.5 eV of the Fermi level the density of states, per eV and atom and averaged over about 0.1 eV, is highest (1.31) at +0.55 eV. Within 1.5 eV of the Fermi level it is lowest (0.079) at −1.40 eV.", "The remaining notes are on the crystal's structure and ground state.", "The crystal lies 56 meV per atom above another structure of this formula, one from the Materials Project in space group I4/mmm.", "The magnetic order is undecided, since the lowest states are too close to rank with confidence. DFT often gives a metal weak moments that the real one lacks, so this one's may not be real."]}, "run_times": {"this_property": ["Our DFT code, r²SCAN+rVV10 single point with density of states, 2 runs (6 atoms, 256 k-points, 1,568-point k-mesh for the density of states, spin-polarised): 22 to 43 s each on 16 vCPUs.", "Of these, the runs added for the analysis of the shells (methods run: r²SCAN+rVV10) used 11 vCPU-minutes.", "Of these, the runs added for the analysis of the Fermi level (methods run: r²SCAN+rVV10) used 5.9 vCPU-minutes.", "A calculation may also rest on runs that weren't added for it."]}}